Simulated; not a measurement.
{"formula": "SrGa4O7", "space_group": "Pmn2_1", "property": "band gap under pressure", "method": {"name": "r²SCAN, from cells of slightly less and more volume with the shape and atoms relaxed, at 0 K", "program": "dft", "known_error": "In our tests of r²SCAN on nine mostly stiff crystals without moments, the gap's dE/d ln V was on average 1.0 eV from the measured one and its dE/dP 7 meV per GPa, though a soft crystal's error per GPa can be many times that."}, "notes": ["The remaining notes are on the crystal's structure and ground state.", "The gap in r²SCAN is typically 20 to 30% too narrow, by our tests."], "caution": "Some of these results are doubtful; see the notes after them.", "structure": {"cell": {"a": 13.11, "b": 5.213, "c": 4.961}, "sites": [["Sr", "2a", 0, 0.1319, 0], ["Ga", "4b", 0.1172, 0.6696, 0.4585], ["Ga", "4b", 0.2486, 0.1816, 0.4442], ["O", "2a", 0, 0.8133, 0.3396], ["O", "4b", 0.1253, 0.7394, 0.8201], ["O", "4b", 0.1277, 0.3323, 0.3628], ["O", "4b", 0.2316, 0.8429, 0.317]], "relaxed_in": "r²SCAN", "starting_structure": "a calculated one from the Alexandria database"}, "values": {"gap_slope_with_pressure_meV_per_GPa": 14.7, "gap_slope_with_log_volume_eV": -0.54, "least_direct_gap_slope_with_log_volume_eV": -0.37, "hydrostatic_bulk_modulus_GPa": 36.9}, "ground_state": {"method": "r²SCAN", "program": "dft", "energy_above_hull_meV_per_atom": 67, "band_gap_eV": 3.36, "magnetic_order": "none"}, "notes_on_the_results": {"notes": ["With 2% less and more volume (steps of 0.02 in ln V), and the shape and atoms relaxed, the pressure changes by +0.76 and −0.72 GPa, which is a bulk modulus of 36.9 GPa. Each 1% of volume changes a by 0.25%, b by 0.37% and c by 0.38%.", "The r²SCAN gap changes by +8 meV when squeezed and by −14 meV when stretched, so dE/d ln V is −0.54 eV and dE/dP is 14.7 meV per GPa. The two sides differ, so that slope is rough.", "The least direct gap changes by +8 meV when squeezed and by −7 meV when stretched, so its dE/d ln V is −0.37 eV and its dE/dP is 10.1 meV per GPa.", "A slope of under 1 eV in the volume is within the method's error, so even its sign is unsure.", "The remaining notes are on the crystal's structure and ground state.", "Another structure of this formula, a measured one (COD 2002229) in space group C2/c, lies 63 meV per atom below the crystal."]}, "run_times": {"this_property": ["r²SCAN relaxation in a fixed cell, 6 runs (24 atoms, 120 k-points): from 21 s (2 steps) to 47 s (5 steps) on 16 vCPUs (AMD EPYC), summing to 3.2 min.", "r²SCAN single point with band energies, 3 runs (24 atoms, 32 k-points): from 11 s (bands at 33 k-points) to 14 s (bands at 34 k-points) on 16 vCPUs (AMD EPYC), summing to 36 s.", "Together these used 61 vCPU-minutes."]}}